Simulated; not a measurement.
{"formula": "Na2S3", "space_group": "C2/c", "property": "spin–orbit splittings at the band edges", "method": {"name": "r²SCAN with spin–orbit coupling", "program": "dft", "known_error": "In our tests on 11 semiconductors with no atom heavier than tellurium, r²SCAN's split-off energies were typically 5% under the measured ones (in Carrier and Wei, arXiv:cond-mat/0403409), while its gaps are usually too narrow, and its spin splittings have had only one test against measurement (Sakano et al., arXiv:1205.3005)."}, "notes": ["The bands, and so the gap, were made self-consistent with spin–orbit coupling, with no atom moved.", "The crystal has an inversion, which with time reversal keeps every level twofold, so no band's spins are split.", "Coordinates of k are in the reciprocal axes of the conventional cell.", "The remaining notes are on the crystal's structure and ground state.", "The gap in r²SCAN is typically 20 to 30% too narrow, by our tests."], "structure": {"cell": {"a": 10.859, "b": 4.175, "c": 9.75, "beta": 101.06}, "sites": [["Na", "8f", 0.1317, 0.1593, 0.1072], ["S", "4e", 0, 0.674, 0.25], ["S", "8f", 0.1274, 0.383, 0.3843]], "relaxed_in": "r²SCAN", "starting_structure": "a calculated one from the Open Quantum Materials Database"}, "values": {"r²SCAN_gap_without_the_coupling_eV": 1.3, "r²SCAN_gap_with_the_coupling_eV": 1.3, "valence_top_at": "Γ", "conduction_bottom_at": "near k = (0.96, 0.14, 0.04)", "valence_spin_splitting_meV": 0, "valence_spin_splitting_coefficient_α_eV_Å": 0, "conduction_spin_splitting_meV": 0, "conduction_spin_splitting_coefficient_α_eV_Å": 0}, "ground_state": {"method": "r²SCAN", "program": "dft", "energy_above_hull_meV_per_atom": 7, "magnetic_order": "none"}, "notes_on_the_results": {"notes": ["Without the coupling, neither edge is a threefold level that lies clear of the other bands, so no split-off energy is given.", "The remaining notes are on the crystal's structure and ground state.", "An estimate puts this formula's other structure higher. It rests on a stored DFT result in the DFT code's r²SCAN+rVV10, shifted by a fit to the scale of the DFT code's r²SCAN. Only the shift depends on a structure that a learned potential relaxed."]}, "run_times": {"this_property": ["r²SCAN+SOC single point with band energies (10 atoms, 48 k-points, with a search for the band edges over many further k-points): 4 s on 16 vCPUs (AMD EPYC)."]}}